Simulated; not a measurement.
{"formula": "ZrTiGa", "space_group": "P6_3/mmc", "property": "relaxed structure and formation energy", "method": {"name": "r²SCAN", "program": "dft", "known_error": "On alloys and other crystals with few anions or none in our tests, it missed measured formation enthalpies by 0.05 eV per atom and volumes by 1.5% on average. Its competing phases and elements may have used any of our builds. Put on one zero, their energies agreed within 0.13 meV per atom in nine of ten, but about one magnetic run in fifty ended in another state."}, "notes": ["A learned potential took the relaxation's first steps, and DFT finished it. No distortion of lower symmetry was looked for, except any that an order of spins or orbitals brings, so the crystal may be unstable against one.", "The hull is built from a list of measured and predicted phases of these elements, in the same method. Most of those were relaxed by a learned potential and then loosely by DFT, which in a few left the potential's cell as it was.", "In our tests the cohesive energies of 22 transition metals missed by 0.4 eV per atom on average, and a compound carries its elements' errors in proportion.", "The states at the Fermi level are averaged over about 0.1 eV.", "The formation energy is relative to ω-Zr (lower in r²SCAN than its usual form), ω-Ti (lower in r²SCAN than its usual form) and α-Ga."], "caution": "Some of these results are doubtful; see the notes after them.", "structure": {"cell": {"a": 4.632, "c": 5.795}, "sites": [["Zr", "2a", 0, 0, 0], ["Ti", "2c", "1/3", "2/3", 0.25], ["Ga", "2d", "1/3", "2/3", 0.75]], "relaxed_in": "r²SCAN", "before_relaxation": {"source": "a calculated one from the Alexandria database", "space_group": "P6_3/mmc", "cell": {"a": 4.65, "c": 5.82}, "sites": [["Zr", "2a", 0, 0, 0], ["Ti", "2c", "1/3", "2/3", 0.25], ["Ga", "2d", "1/3", "2/3", 0.75]]}}, "values": {"formation_energy_eV_per_atom": -0.465, "energy_above_hull_meV_per_atom": 70, "cohesive_energy_eV_per_atom": 4.87, "band_gap_eV": 0.0, "states_at_fermi_level_per_eV_per_atom": 0.85, "unenhanced_sommerfeld_coefficient_mJ_per_K2_per_mol_of_atoms": 2.01, "density_g_per_cm3": 6.44, "volume_Å3_per_atom": 17.95, "magnetic_order": "antiferromagnetic", "kind_of_order_is_decided_in_this_method": false, "net_moment_μB_per_formula_unit": 0.0, "dimensions_of_bonding": 3, "is_polar": false, "nearest_neighbours_Å": {"Ti–Ga": 2.67, "Zr–Zr": 2.9}, "neighbours": {"Zr": "2 Zr at 2.90 Å, 6 Ti at 3.04 Å and 6 Ga at 3.04 Å", "Ti": "5 Ga (3 at 2.67 and 2 at 2.90 Å) and 6 Zr at 3.04 Å", "Ga": "5 Ti (3 at 2.67 and 2 at 2.90 Å) and 6 Zr at 3.04 Å"}, "shortest_distances_of_other_pairs_Å": {"Ti–Ti": 3.94, "Ga–Ga": 3.94}, "lowest_mixture_of_other_formulas": [{"formula": "Zr3Ti2Ga3", "space_group": "P6_3/mcm", "share_of_atoms": 0.889, "formation_energy_eV_per_atom": -0.591, "structure_is_from": "the Materials Project"}, {"formula": "Ti", "share_of_atoms": 0.111}], "energy_above_that_mixture_meV_per_atom": 60}, "notes_on_the_results": {"notes": ["The crystal lies 70 meV per atom above another structure of this formula, one from Alexandria in space group P4/nmm. That structure has a formation energy of −0.535 eV per atom and 18.7 Å³ per atom, and is listed with 6 atoms in its primitive cell. On its own mesh of k-points, that structure's gap is zero in r²SCAN.", "The magnetic order is undecided, since the lowest states are too close to rank with confidence. DFT often gives a metal weak moments that the real one lacks, so this one's may not be real."]}, "run_times": {"relaxation_and_ground_state": ["The learned potential PET-MAD, first guess at the structure, which DFT may not use (6 atoms): 11 s on 4 vCPUs (Intel Xeon).", "r²SCAN single point, 12 runs: from 5 s (6 atoms, 384 k-points, light settings) to 59 s (12 atoms, 192 k-points, spin-polarised, light settings) on 4 vCPUs (Intel Xeon), summing to 4.0 min.", "r²SCAN relaxation (6 atoms, 448 k-points, 5 steps): 13 s on 4 vCPUs (Intel Xeon).", "r²SCAN single point with band energies (6 atoms, 1,089 k-points, bands at 176 k-points, spin-polarised): 16 s on 16 vCPUs (Intel Xeon).", "Together these used 22 vCPU-minutes."]}}